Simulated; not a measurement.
{"formula": "CuAu3GaAl", "space_group": "P2_1/m", "property": "electric field gradients and quadrupole couplings", "method": {"name": "r²SCAN", "program": "dft", "known_error": "These runs use's own PAW data, which differ from the ground state's."}, "notes": ["The gradients are for atoms at rest. Vzz is the tensor's principal value of largest size. A coupling is the size of eQVzz/h, for the isotope's tabulated quadrupole moment Q (Stone, IAEA, INDC(NDS)-0833, 2021). A site's number counts its element's sites in the structure's order.", "Spin–orbit coupling is left out, which can move the gradients at and beside Au. In our tests it moved some heavy elements' by next to nothing, and Bi's in Bi₂Se₃ by over half."], "caution": "Some of these results are doubtful; see the notes after them.", "values": {"sites": {"Cu": {"Vzz_1e21_V_per_m2": -1.03, "asymmetry": 0.74, "isotope": "63Cu", "quadrupole_coupling_size_MHz": 5.48, "highest_NQR_line_MHz": 2.97}, "Au1": {"Vzz_1e21_V_per_m2": -8.75, "asymmetry": 0.68, "Vzz_axis": "towards a neighbouring Ga", "isotope": "197Au", "quadrupole_coupling_size_MHz": 116, "highest_NQR_line_MHz": 62.1}, "Au2": {"Vzz_1e21_V_per_m2": -11.3, "asymmetry": 0.48, "Vzz_axis": "at 52° to its shortest bond (to Al)", "isotope": "197Au", "quadrupole_coupling_size_MHz": 149, "highest_NQR_line_MHz": 77.3}, "Au3": {"Vzz_1e21_V_per_m2": -12.7, "asymmetry": 0.01, "Vzz_axis": "at 54° to its shortest bond (to Al)", "isotope": "197Au", "quadrupole_coupling_size_MHz": 168, "highest_NQR_line_MHz": 83.9}, "Ga": {"Vzz_1e21_V_per_m2": -3.18, "asymmetry": 0.17, "isotope": "69Ga", "quadrupole_coupling_size_MHz": 13.2, "highest_NQR_line_MHz": 6.61}, "Al": {"Vzz_1e21_V_per_m2": -1.74, "asymmetry": 0.73, "isotope": "27Al", "quadrupole_coupling_size_MHz": 6.18, "highest_NQR_line_MHz": 1.71}}}, "structure": {"cell": {"a": 6.578, "b": 3.597, "c": 8.59, "beta": 107.82}, "sites": [["Cu", "2e", 0.014, 0.25, 0.1092], ["Au", "2e", 0.3153, 0.25, 0.9194], ["Au", "2e", 0.3363, 0.25, 0.3961], ["Au", "2e", 0.7479, 0.25, 0.3537], ["Ga", "2e", 0.676, 0.25, 0.8411], ["Al", "2e", 0.9754, 0.25, 0.6547]], "relaxed_in": "r²SCAN", "starting_structure": "a calculated one from the Alexandria database"}, "ground_state": {"method": "r²SCAN", "program": "dft", "energy_above_hull_meV_per_atom": 59, "magnetic_order": "none"}, "notes_on_the_results": {"notes": ["By Löwdin's projections in the DFT code, Au1's d orbitals hold 9.66 electrons, and dxy + dx²−y² − (dxz + dyz)/2 − dz² is +0.02, with z along the axis of Vzz; Au2's d orbitals hold 9.64 electrons, and dxy + dx²−y² − (dxz + dyz)/2 − dz² is −0.01, with z along the axis of Vzz; Au3's d orbitals hold 9.65 electrons, and dxy + dx²−y² − (dxz + dyz)/2 − dz² is −0.01, with z along the axis of Vzz. These counts move charge from anions to cations, so they compare only between sites with like neighbours, and to about 0.03 electron. A positive imbalance makes Vzz more positive, but uneven p orbitals, which aren't counted, often outweigh it.", "The gradient at Au1, Au2 and Au3 is less sure than the known error says. Those of linear gold(I) were 11 to 38% too small, and those of square-planar gold(III) up to 1.9 mm/s off, most of all where the measured one is near zero.", "At Cu, Ga and Al, a coarser mesh of k-points may change the gradient by up to a quarter, or by 0.04 × 10²¹ V/m² where it is small."]}, "run_times": {"this_property": ["r²SCAN single point with electric field gradients (12 atoms, 968 k-points): 77 s on 16 vCPUs (Intel Xeon).", "r²SCAN single point with electric field gradients on a coarser k-mesh as a check (12 atoms, 432 k-points): 74 s on 4 vCPUs (Intel Xeon).", "r²SCAN single point (12 atoms, 432 k-points): 27 s on 16 vCPUs (Intel Xeon).", "Together these used 33 vCPU-minutes."]}}